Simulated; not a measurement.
{"formula": "BaY2O4", "space_group": "Pnma", "property": "pair of antisites", "of": {"defect": "Ba and Y on each other's sites", "charge": 0}, "method": {"name": "r²SCAN supercell, relaxed in a fixed cell", "program": "dft", "known_error": "It wasn't checked against measurement; in seven tests a larger cell changed it by up to 0.34 eV, and may change it by more where the two atoms aren't neighbours or leave their sites."}, "notes": ["Two nearby atoms of unlike elements, from among Ba and Y, were exchanged in a supercell of 84 atoms that repeats every 10.4 Å, and all atoms were relaxed in the fixed cell.", "Only the neutral defect was calculated, though in a crystal with a gap a charged one may cost less.", "An element's sites are numbered in the order in which the structure lists them.", "The remaining notes are on the crystal's structure and ground state.", "The gap in r²SCAN is typically 20 to 30% too narrow, by our tests."], "caution": "The crystal's structure or ground state is in some doubt; see the notes after the results.", "values": {"energy_to_exchange_two_nearby_atoms_eV": 2.36}, "structure": {"cell": {"a": 10.412, "b": 3.455, "c": 12.126}, "sites": [["Ba", "4c", 0.2468, 0.25, 0.149], ["Y", "4c", 0.0736, 0.25, 0.3888], ["Y", "4c", 0.078, 0.25, 0.8911], ["O", "4c", 0.0709, 0.25, 0.5742], ["O", "4c", 0.2906, 0.25, 0.8406], ["O", "4c", 0.384, 0.25, 0.5183], ["O", "4c", 0.4814, 0.25, 0.283]], "relaxed_in": "r²SCAN", "starting_structure": "a calculated one from the Materials Project"}, "ground_state": {"method": "r²SCAN", "program": "dft", "energy_above_hull_meV_per_atom": 0, "magnetic_order": "none"}, "notes_on_the_results": {"notes": ["The cheapest pair is Ba–Y2 (3.83 Å), whose exchange takes 2.36 eV.", "The mean distance to the atoms that were nearest to each site goes from 2.82 to 2.73 Å with Y on Ba's site and from 2.30 to 2.61 Å with Ba on Y2's site. The distances that shorten by 0.4 Å or more, to under 3.6 Å, are 2 O–Y from 2.71 to 2.23 Å, 1 O–Y from 2.88 to 2.23 Å, 1 O–Y from 3.77 to 3.37 Å and 2 O–O from 3.30 to 2.86 Å. One O atom moves by 0.8 Å.", "The crystal's gap in r²SCAN is 3.86 eV, and the swap leaves no level deep in it, and no free electrons or holes.", "A learned potential (PET-OMat) gave DFT its first guesses, and found no other low minimum by pushing the atoms around this pair, leaving aside any in which it goes back. Also relaxed: Ba–Y1 (3.43 Å), 0.09 eV higher; Ba–Y1 (3.42 Å), 0.10 eV higher; Ba–Y2 (3.86 Å), 0.43 eV higher; Ba–Y2 (3.59 Å), 0.52 eV higher.", "The remaining notes are on the crystal's structure and ground state.", "Learned potentials relaxed some other structures of this formula and put them higher, and DFT didn't calculate them, so one may still be lower."]}, "run_times": {"this_property": ["The learned potential PET-OMat, relaxations of a supercell with an antisite pair (84 atoms, 5 defect positions): 54 s on 16 vCPUs (AMD EPYC).", "r²SCAN relaxation in a fixed cell, 6 runs (84 atoms, 4 k-points): from 1.8 min to 3.7 min (both of those: 6 steps) on 16 vCPUs (AMD EPYC), summing to 16 min.", "r²SCAN single point, 14 runs: from 11 s (28 atoms, 81 k-points) to 2.5 min (84 atoms, 3×3×3 k-mesh) on 16 vCPUs, summing to 19 min.", "r²SCAN single point (28 atoms, 12 k-points): 7 s on 4 vCPUs (AMD EPYC).", "Together these used 9.5 vCPU-hours.", "Its runs, timed or not, include those on the perfect crystal."]}}